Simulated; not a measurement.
{"material": "amorphous SiO₂/largely crystalline HfO₂ with an oxide layer of Ag, at 10.9×10¹⁴ cations/cm²", "family": "thinner and thicker dipole layers between amorphous silica and largely crystalline hafnia", "design": {"dopant": "Ag", "codopant": null, "share": 50, "cations": 12}, "added_cations_1e14_per_cm2": {"Ag": 10.88}, "method": "Learned potentials made this structure. NEP89 quenched the two films, and PET-MAD relaxed them, and then, with every mass set to 25 u, melted the middle of the stack at 5000 K, held it at 3200 K for 4.5 ps, cooled it to 1400 K in 9 ps and then to 100 K, and relaxed it. r²SCAN at 500 eV (PAW, Γ point, dipole correction) then relaxed it for up to 12 steps, towards 0.12 eV/Å. Atoms tagged 0 stayed where the potentials put them, and those tagged 2 moved as one body. The undoped stacks' and crystalline oxides' values were calculated beforehand in the DFT code, with the same PAW files. A threshold shift is the vacuum step of a blank, which is the same stack with a layer of HfO₂, less this stack's. The blank's layer has as many cations as this one. What HSE06 adds to the blank is taken from a blank with eight. No cell was tested for whether bonds still join the silica to the hafnia.", "check_against_measurements": "At this dose the method failed its check. With La, Al and Y, mean shifts from the blank were 0.37 V off, where predicting no shift gives 0.29, though the three came out in the measured order. From the stack with no layer, which wasn't the check's zero, they were 0.20 V off. The measured values were interpolated or scaled from other doses, and the other elements and quantities are unchecked at this one. No measured shift was compared for Ag.", "limits": "There is no silicon channel, gate metal or fixed charge, and the layer was put at the interface by hand. The potentials have no explicit long-range electrostatics. PET-MAD's energies favour large dipoles more than r²SCAN's do, so it probably exaggerates differences between layers. The slab's free faces can set its gap. The melt's height is fixed by an assumed volume for each oxide, which the added thickness mostly repeats.", "note": "This is one small glass. Its step scatters from glass to glass by 0.6 to 1.2 V, depending on the layer, so only the mean of many is a prediction. A state's shares are as the DFT code divides it among the atoms, and another division would give other shares.", "zero_of_the_shifts": "The blank only adds HfO₂ to HfO₂, which should shift nothing, yet its vacuum step lies 0.41 ± 0.05 V from that of the stack with no layer, for an unknown cause. So the zero of these shifts is unsure by about that much, and those from the blank were mostly more negative than the measured ones.", "threshold_shift_of_all_cells_V": {"mean": -1.134, "standard_error": 0.082, "cells": 111, "mean_from_the_stack_with_no_layer": -0.73}, "r2SCAN": {"vacuum_step_hafnia_less_silica_eV": -0.621, "slab_gap_eV": 1.916, "highest_filled_state_shares": {"Si": 0.01, "O": 0.39, "Hf": 0.01, "Ag": 0.58}, "lowest_empty_state_shares": {"Si": 0.02, "O": 0.38, "Hf": 0.04, "Ag": 0.56}, "threshold_shift_V": -0.425, "largest_force_left_eV_per_angstrom": 0.084, "dopants": {"Ag": {"effective_coordination_number": 2.59, "oxygen_bond_angstrom": 2.237, "share_of_its_oxygens_on_Si": 0.52, "share_of_its_oxygens_on_Hf": 0.57}}, "Si_O_Si_bridges": 42, "oxygens_on_one_Si": 12, "O_O_bonds": 0}, "structure_from_the_learned_potentials": {"cell_angstrom": [10.5, 10.5, 30.0], "elements": "Si O O Si Si Si Si O O Si Si O Si O O O O O O Si O O Si O O O O Si O Si O Si O O O O O O Si O O O Si O Si O Si Si O Si O Si Si O O Si O O O O O O O Si O Si O O O O O O O O O Hf Hf Hf O O O Hf O Hf O Hf O Hf Hf Hf O O O Hf O O Hf Hf O O Hf Hf O O O Hf O O Hf O O Hf O O O O O Hf Hf O O Hf O O Hf O O Hf Hf O O O O O O O O O O O Hf O O O Ag O O Ag Ag Ag O Ag O Ag Ag Ag Ag O Ag Ag O Ag", "tags": "000110000011010101110110011001011111011101001111100011011110010010101010121212222212222122112112112121211122111211212122112212222111211211211122111111111111111111", "positions_angstrom": [[0.76, 0.581, 6.114], [4.452, 4.374, 8.28], [8.65, 3.185, 7.003], [2.354, 3.639, 11.983], [10.064, 4.59, 10.747], [4.683, 7.5, 6.813], [5.706, 1.906, 6.206], [0.191, 9.733, 6.821], [2.17, 0.05, 5.462], [8.631, 1.666, 6.414], [7.14, 7.144, 11.138], [3.765, 7.926, 10.673], [9.533, 9.768, 7.963], [7.805, 1.763, 19.709], [4.379, 6.017, 6.201], [8.528, 7.637, 11.743], [1.183, 1.844, 7.039], [1.766, 0.177, 10.659], [5.014, 10.214, 14.258], [3.788, 9.436, 14.912], [5.341, 3.475, 5.942], [5.435, 9.929, 9.548], [7.392, 4.399, 12.517], [3.704, 10.429, 7.716], [3.813, 7.754, 8.169], [4.124, 10.254, 11.75], [10.451, 6.153, 10.884], [9.352, 4.511, 7.607], [2.787, 3.875, 6.303], [1.304, 0.716, 15.162], [4.206, 8.718, 5.823], [9.285, 10.374, 16.926], [1.551, 8.38, 9.315], [6.369, 3.161, 12.406], [3.793, 7.778, 14.781], [3.946, 9.409, 16.584], [7.197, 1.58, 5.664], [6.114, 8.345, 11.54], [3.144, 4.461, 9.32], [6.644, 5.767, 11.88], [8.646, 0.603, 7.656], [3.487, 4.153, 10.857], [1.56, 3.396, 7.251], [2.054, 3.38, 8.796], [2.864, 7.48, 9.402], [2.622, 4.5, 13.295], [10.096, 7.275, 12.026], [3.108, 0.878, 11.175], [10.394, 6.748, 13.48], [7.62, 7.162, 7.962], [9.89, 1.242, 5.421], [4.726, 0.668, 8.747], [4.878, 9.114, 10.878], [2.785, 2.072, 12.182], [8.622, 8.436, 7.959], [0.815, 9.424, 10.32], [7.165, 6.887, 9.516], [3.917, 1.519, 9.864], [1.909, 7.324, 17.379], [9.582, 4.357, 9.203], [0.354, 4.46, 6.972], [0.404, 8.649, 11.656], [4.675, 0.869, 5.487], [4.265, 4.461, 6.656], [10.071, 9.98, 9.464], [3.661, 10.243, 6.091], [2.472, 5.923, 9.318], [8.454, 5.859, 7.378], [2.324, 10.089, 14.531], [5.608, 1.663, 7.824], [8.764, 4.175, 11.627], [6.298, 7.531, 7.075], [1.968, 7.696, 20.207], [6.546, 1.65, 24.577], [4.825, 8.596, 20.944], [5.108, 1.649, 23.051], [8.903, 5.363, 17.56], [10.364, 5.144, 23.047], [6.221, 10.398, 22.764], [8.991, 5.143, 24.515], [3.695, 6.904, 22.572], [10.358, 1.648, 23.048], [4.695, 7.062, 18.677], [5.106, 8.65, 23.057], [3.693, 10.402, 22.569], [7.694, 10.397, 24.149], [8.953, 3.389, 22.564], [9.091, 6.723, 20.464], [7.696, 6.896, 24.149], [7.697, 3.394, 24.147], [2.244, 1.546, 16.251], [2.218, 10.01, 18.547], [3.735, 8.654, 24.529], [0.994, 8.502, 18.777], [10.112, 5.141, 20.96], [8.946, 6.899, 22.564], [9.08, 0.002, 20.345], [5.621, 10.319, 20.437], [1.294, 8.649, 24.576], [7.768, 5.333, 19.755], [2.444, 6.899, 24.154], [6.656, 2.1, 17.796], [6.23, 3.397, 22.756], [5.477, 3.44, 18.958], [7.324, 3.97, 17.36], [3.487, 0.805, 17.729], [0.98, 3.396, 22.756], [6.552, 5.145, 24.577], [9.017, 3.317, 20.33], [0.171, 10.441, 16.08], [8.306, 1.162, 16.96], [2.446, 3.396, 24.15], [3.048, 2.232, 19.016], [10.015, 8.671, 20.785], [0.973, 6.898, 22.763], [10.182, 5.271, 16.142], [0.971, 10.4, 22.763], [3.673, 6.799, 20.469], [2.442, 10.4, 24.153], [8.987, 8.649, 24.519], [0.572, 1.731, 14.19], [3.744, 7.296, 16.821], [3.737, 1.649, 24.525], [3.702, 3.395, 22.568], [3.976, 3.387, 20.323], [6.222, 6.9, 22.766], [1.3, 5.146, 24.576], [10.358, 8.649, 23.049], [5.113, 5.146, 23.052], [5.412, 0.337, 18.556], [9.804, 3.779, 18.598], [7.221, 6.525, 17.418], [8.943, 10.399, 22.562], [2.825, 5.007, 19.87], [5.039, 1.656, 21.006], [6.547, 8.648, 24.579], [10.124, 1.711, 20.897], [9.804, 10.012, 18.473], [1.294, 1.652, 24.578], [7.398, 9.489, 20.196], [5.973, 5.361, 18.519], [7.856, 4.597, 14.048], [3.74, 5.148, 24.521], [8.987, 1.643, 24.522], [6.78, 9.672, 15.18], [0.861, 3.752, 11.306], [5.097, 5.232, 20.864], [6.141, 4.891, 15.279], [3.3, 3.666, 16.063], [9.441, 3.074, 14.168], [9.866, 6.92, 18.644], [1.123, 5.045, 14.67], [5.109, 1.905, 16.551], [4.317, 6.053, 13.35], [0.282, 2.935, 16.618], [1.447, 4.9, 18.201], [5.571, 2.135, 14.304], [8.448, 9.105, 16.345], [9.38, 7.693, 15.05], [5.805, 3.102, 10.306], [4.602, 5.415, 16.728], [6.642, 8.686, 17.888]]}, "structure_after_r2SCAN": {"cell_angstrom": [10.5, 10.5, 30.0], "elements": "Si O O Si Si Si Si O O Si Si O Si O O O O O O Si O O Si O O O O Si O Si O Si O O O O O O Si O O O Si O Si O Si Si O Si O Si Si O O Si O O O O O O O Si O Si O O O O O O O O O Hf Hf Hf O O O Hf O Hf O Hf O Hf Hf Hf O O O Hf O O Hf Hf O O Hf Hf O O O Hf O O Hf O O Hf O O O O O Hf Hf O O Hf O O Hf O O Hf Hf O O O O O O O O O O O Hf O O O Ag O O Ag Ag Ag O Ag O Ag Ag Ag Ag O Ag Ag O Ag", "tags": "000110000011010101110110011001011111011101001111100011011110010010101010121212222212222122112112112121211122111211212122112212222111211211211122111111111111111111", "positions_angstrom": [[0.76, 0.581, 6.114], [4.452, 4.374, 8.28], [8.65, 3.185, 7.003], [2.351, 3.672, 11.975], [10.089, 4.625, 10.742], [4.683, 7.5, 6.813], [5.706, 1.906, 6.206], [0.191, 9.733, 6.821], [2.17, 0.05, 5.462], [8.631, 1.666, 6.414], [7.163, 7.181, 11.129], [3.742, 7.948, 10.674], [9.533, 9.768, 7.963], [7.933, 2.373, 19.722], [4.379, 6.017, 6.201], [8.559, 7.723, 11.69], [1.183, 1.844, 7.039], [1.787, 0.199, 10.602], [5.16, 10.719, 14.236], [3.927, 9.979, 14.916], [5.341, 3.475, 5.942], [5.42, 9.936, 9.56], [7.534, 4.557, 12.604], [3.704, 10.429, 7.716], [3.813, 7.754, 8.169], [4.107, 10.254, 11.773], [10.479, 6.189, 10.917], [9.352, 4.511, 7.607], [2.787, 3.875, 6.303], [1.454, 1.261, 15.174], [4.206, 8.718, 5.823], [9.418, 10.916, 16.93], [1.55, 8.376, 9.29], [6.598, 3.248, 12.676], [3.919, 8.313, 14.828], [4.1, 9.997, 16.586], [7.197, 1.58, 5.664], [6.112, 8.361, 11.535], [3.165, 4.449, 9.32], [6.737, 5.799, 11.856], [8.646, 0.603, 7.656], [3.508, 4.133, 10.854], [1.56, 3.396, 7.251], [2.054, 3.38, 8.796], [2.863, 7.471, 9.398], [2.602, 4.575, 13.261], [10.112, 7.345, 12.024], [3.101, 0.886, 11.19], [10.404, 6.918, 13.516], [7.62, 7.162, 7.962], [9.89, 1.242, 5.421], [4.726, 0.668, 8.747], [4.866, 9.118, 10.887], [2.775, 2.097, 12.174], [8.622, 8.436, 7.959], [0.836, 9.439, 10.287], [7.165, 6.919, 9.509], [3.94, 1.53, 9.882], [2.021, 8.037, 17.383], [9.582, 4.357, 9.203], [0.354, 4.46, 6.972], [0.451, 8.698, 11.645], [4.675, 0.869, 5.487], [4.265, 4.461, 6.656], [10.08, 9.993, 9.455], [3.661, 10.243, 6.091], [2.484, 5.914, 9.334], [8.454, 5.859, 7.378], [2.458, 10.615, 14.549], [5.608, 1.663, 7.824], [8.846, 4.225, 11.684], [6.298, 7.531, 7.075], [2.098, 8.243, 20.244], [6.661, 2.265, 24.616], [4.942, 9.194, 20.977], [5.223, 2.264, 23.09], [9.086, 5.934, 17.618], [10.479, 5.76, 23.086], [6.336, 11.013, 22.803], [9.106, 5.758, 24.554], [3.81, 7.52, 22.61], [10.473, 2.264, 23.087], [4.861, 7.704, 18.707], [5.221, 9.265, 23.096], [3.808, 11.017, 22.608], [7.809, 11.012, 24.188], [9.068, 4.004, 22.602], [9.198, 7.325, 20.504], [7.811, 7.512, 24.188], [7.812, 4.009, 24.186], [2.402, 2.088, 16.262], [2.358, 10.592, 18.622], [3.85, 9.269, 24.568], [1.109, 9.098, 18.854], [10.212, 5.745, 21.002], [9.061, 7.514, 22.603], [9.204, 0.603, 20.378], [5.727, 10.929, 20.494], [1.409, 9.264, 24.615], [7.898, 5.933, 19.778], [2.559, 7.514, 24.192], [6.821, 2.698, 17.859], [6.344, 4.012, 22.795], [5.63, 4.058, 18.992], [7.474, 4.554, 17.374], [3.624, 1.37, 17.785], [1.095, 4.012, 22.795], [6.667, 5.76, 24.616], [9.134, 3.928, 20.394], [0.323, 11.031, 16.13], [8.418, 1.693, 16.975], [2.56, 4.012, 24.189], [3.192, 2.804, 19.048], [10.153, 9.288, 20.815], [1.088, 7.514, 22.802], [10.466, 5.889, 16.3], [1.086, 11.015, 22.802], [3.833, 7.405, 20.493], [2.556, 11.015, 24.192], [9.102, 9.264, 24.558], [0.727, 2.233, 14.16], [3.874, 7.934, 16.902], [3.852, 2.264, 24.564], [3.817, 4.01, 22.606], [4.115, 3.995, 20.33], [6.336, 7.515, 22.804], [1.415, 5.761, 24.615], [10.473, 9.265, 23.088], [5.228, 5.761, 23.091], [5.543, 0.89, 18.601], [9.935, 4.34, 18.664], [7.408, 7.116, 17.434], [9.058, 11.015, 22.601], [3.042, 5.623, 19.697], [5.173, 2.278, 21.042], [6.662, 9.263, 24.618], [10.234, 2.316, 20.937], [9.905, 10.58, 18.493], [1.409, 2.267, 24.616], [7.514, 10.12, 20.265], [6.113, 5.968, 18.478], [7.992, 4.949, 14.101], [3.855, 5.763, 24.56], [9.102, 2.259, 24.561], [6.943, 10.164, 15.139], [0.892, 3.779, 11.252], [5.187, 5.834, 20.94], [6.242, 5.469, 15.23], [3.556, 4.237, 16.036], [9.526, 3.43, 14.501], [10.014, 7.503, 18.708], [1.171, 5.226, 14.74], [5.221, 2.489, 16.657], [3.533, 6.47, 13.755], [0.628, 3.284, 17.118], [1.743, 5.683, 17.941], [5.732, 2.64, 14.565], [8.643, 9.638, 16.295], [9.547, 8.124, 15.041], [5.581, 2.681, 10.971], [4.78, 6.072, 16.735], [6.851, 9.3, 17.896]]}, "run_times": ["melt and quench of 2 cells with the learned potential PET-MAD, 64 runs (162 atoms): 2,714 to 6,648 s each on 4 vCPUs (AMD EPYC, Intel Xeon).", "r²SCAN relaxation, 126 runs (162 atoms): 126 to 1,139 s each on 16 vCPUs (AMD EPYC, Intel Xeon).", "HSE06 single point, 3 runs (162 atoms): 479 to 527 s each on 16 vCPUs (AMD EPYC)."]}